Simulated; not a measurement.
{"formula": "K3Bi2(AsO4)3", "space_group": "C2/c", "property": "electric field gradients and quadrupole couplings", "method": {"name": "r²SCAN", "program": "dft", "known_error": "In our tests on 74 crystals, 83 quadrupole couplings of various elements lay typically 10% from the measured ones, and within 25% four times in five, though small ones can be far off."}, "notes": ["The gradients are for atoms at rest. Vzz is the tensor's principal value of largest size. A coupling is the size of eQVzz/h, for the isotope's tabulated quadrupole moment Q (Stone, IAEA, INDC(NDS)-0833, 2021, and for Bi arXiv:2503.19488). A site's number counts its element's sites in the structure's order. The gradients are calculated with harder PAW data than usual, which can change the gradients at elements other than Bi by about a tenth.", "Spin–orbit coupling is left out, which can move the gradients at and beside Bi. In our tests it moved some heavy elements' by next to nothing, and Bi's in Bi₂Se₃ by over half.", "The remaining notes are on the crystal's structure and ground state.", "With spin–orbit coupling a gap in r²SCAN is usually too narrow, so it needn't be nearer the real one than the gap without."], "caution": "The crystal's structure or ground state is in some doubt; see the notes after the results.", "values": {"sites": {"K1": {"Vzz_1e21_V_per_m2": 2.32, "asymmetry": 0.69, "isotope": "39K", "quadrupole_coupling_size_MHz": 3.38, "highest_NQR_line_MHz": 1.82}, "K2": {"Vzz_1e21_V_per_m2": -2.66, "asymmetry": 0.17, "isotope": "39K", "quadrupole_coupling_size_MHz": 3.88, "highest_NQR_line_MHz": 1.95}, "K3": {"Vzz_1e21_V_per_m2": -2.25, "asymmetry": 0.26, "isotope": "39K", "quadrupole_coupling_size_MHz": 3.28, "highest_NQR_line_MHz": 1.66}, "Bi": {"Vzz_1e21_V_per_m2": -18.5, "asymmetry": 0.24, "Vzz_axis": "at 45° to its shortest bond (to O)", "isotope": "209Bi", "quadrupole_coupling_size_MHz": 188, "highest_NQR_line_MHz": 31.2}, "As1": {"Vzz_1e21_V_per_m2": 4.88, "asymmetry": 0.79, "isotope": "75As", "quadrupole_coupling_size_MHz": 36.7, "highest_NQR_line_MHz": 20.2}, "As2": {"Vzz_1e21_V_per_m2": -5.14, "asymmetry": 0.72, "isotope": "75As", "quadrupole_coupling_size_MHz": 38.7, "highest_NQR_line_MHz": 20.9}, "O1": {"Vzz_1e21_V_per_m2": 12.9, "asymmetry": 0.38, "isotope": "17O", "quadrupole_coupling_size_MHz": 8.0, "highest_NQR_line_MHz": 2.34}, "O2": {"Vzz_1e21_V_per_m2": 13.2, "asymmetry": 0.21, "isotope": "17O", "quadrupole_coupling_size_MHz": 8.15, "highest_NQR_line_MHz": 2.42}, "O3": {"Vzz_1e21_V_per_m2": 12.7, "asymmetry": 0.02, "isotope": "17O", "quadrupole_coupling_size_MHz": 7.84, "highest_NQR_line_MHz": 2.35}, "O4": {"Vzz_1e21_V_per_m2": 12.0, "asymmetry": 0.21, "isotope": "17O", "quadrupole_coupling_size_MHz": 7.42, "highest_NQR_line_MHz": 2.21}, "O5": {"Vzz_1e21_V_per_m2": 11.6, "asymmetry": 0.53, "isotope": "17O", "quadrupole_coupling_size_MHz": 7.2, "highest_NQR_line_MHz": 2.06}, "O6": {"Vzz_1e21_V_per_m2": 12.2, "asymmetry": 0.5, "isotope": "17O", "quadrupole_coupling_size_MHz": 7.58, "highest_NQR_line_MHz": 2.18}}}, "structure": {"cell": {"a": 14.01, "b": 13.782, "c": 7.026, "beta": 114.52}, "sites": [["K", "4a", 0, 0, 0], ["K", "4e", 0, 0.223, 0.25], ["K", "4e", 0, 0.4823, 0.25], ["Bi", "8f", 0.2361, 0.3553, 0.1654], ["As", "4e", 0, 0.7438, 0.25], ["As", "8f", 0.2429, 0.3921, 0.6398], ["O", "8f", 0.0678, 0.3339, 0.9517], ["O", "8f", 0.0739, 0.1852, 0.6705], ["O", "8f", 0.1464, 0.0655, 0.365], ["O", "8f", 0.168, 0.4814, 0.6692], ["O", "8f", 0.1721, 0.3343, 0.4084], ["O", "8f", 0.2301, 0.1876, 0.1565]], "relaxed_in": "r²SCAN", "starting_structure": "a measured one from the Crystallography Open Database"}, "ground_state": {"method": "r²SCAN", "program": "dft", "energy_above_hull_meV_per_atom": 0, "magnetic_order": "none"}, "notes_on_the_results": {"notes": ["By Löwdin's projections, Bi's p orbital along the axis of Vzz holds 0.53 electrons, and the two across it 0.48 each on average. These counts move charge from anions to cations, so they compare only between sites with like neighbours, and to about 0.03 electron. In our tests an imbalance of under 0.2 electron followed the gradient poorly.", "The remaining notes are on the crystal's structure and ground state.", "The ground state's band edges weren't searched for again with spin–orbit coupling, so its gap with that may be too wide.", "Without spin–orbit coupling, a wide gap in r²SCAN of an oxide of Bi is typically within about 10% of the measured edge of absorption."]}, "run_times": {"this_property": ["r²SCAN single point with electric field gradients (40 atoms, 75 k-points, 800 eV cutoff): 62 s on 16 vCPUs (AMD EPYC).", "r²SCAN single point (40 atoms, 75 k-points): 37 s on 16 vCPUs (AMD EPYC).", "Together these used 26 vCPU-minutes."]}}